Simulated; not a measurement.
{"formula": "ScTaGe", "space_group": "I4/mmm", "property": "electric field gradients and quadrupole couplings", "method": {"name": "r²SCAN", "program": "dft", "known_error": "In our tests on 74 crystals, none a known magnet or with a U, 83 quadrupole couplings lay typically 10% from the measured ones, but small ones can be far off, and in four salts with nearly degenerate d orbitals Fe's Mössbauer splittings were mostly 1.6 to 3 times too large."}, "notes": ["The gradients are for atoms at rest. Vzz is the tensor's principal value of largest size. A coupling is the size of eQVzz/h, for the isotope's tabulated quadrupole moment Q (Stone, IAEA, INDC(NDS)-0833, 2021).", "Spin–orbit coupling is left out, which can move the gradients at and beside Ta. In our tests it moved some heavy elements' by next to nothing, and Bi's in Bi₂Se₃ by over half.", "The gradients are those of the magnetic state, whose order, uneven filling of the orbitals or slight distortion can give a site a gradient or an asymmetry that the structure's symmetry forbids. Where it makes a site's atoms differ, the largest is given. An NQR line leaves out the hyperfine field of that order, which would split it."], "caution": "Some of these results are doubtful; see the notes after them.", "structure": {"cell": {"a": 3.902, "c": 14.898}, "sites": [["Sc", "4e", 0, 0, 0.1744], ["Ta", "4c", 0, 0.5, 0], ["Ge", "4e", 0, 0, 0.3661]], "relaxed_in": "r²SCAN", "starting_structure": "a calculated one from the Alexandria database"}, "values": {"sites": {"Sc": {"Vzz_1e21_V_per_m2": -2.62, "asymmetry": 0.0, "Vzz_axis": "along c (towards a neighbouring Ge)", "isotope": "45Sc", "quadrupole_coupling_size_MHz": 14.0, "highest_NQR_line_MHz": 2.99}, "Ta": {"Vzz_1e21_V_per_m2": -9.61, "asymmetry": 0.7, "isotope": "181Ta", "quadrupole_coupling_size_MHz": 736, "highest_NQR_line_MHz": 150}, "Ge": {"Vzz_1e21_V_per_m2": -2.06, "asymmetry": 0.0, "isotope": "73Ge", "quadrupole_coupling_size_MHz": 9.75, "highest_NQR_line_MHz": 1.63}}}, "ground_state": {"method": "r²SCAN", "program": "dft", "energy_above_hull_meV_per_atom": 23, "magnetic_order": "antiferromagnetic", "kind_of_order_is_decided_in_this_method": false}, "notes_on_the_results": {"notes": ["At Ta and Ge, a coarser mesh of k-points may change the gradient by up to a quarter, or by 0.04 × 10²¹ V/m² where it is small.", "The remaining notes are on the crystal's structure and ground state.", "The crystal lies 23 meV per atom above another structure of this formula, one from OQMD in space group P4/nmm.", "The magnetic order is undecided, since the lowest states are too close to rank with confidence. DFT often gives a metal weak moments that the real one lacks, so this one's may not be real."]}, "run_times": {"this_property": ["r²SCAN single point with electric field gradients, 2 runs (12 atoms, spin-polarised): 23 s (392 k-points) and 31 s (768 k-points) on 16 vCPUs (Intel Xeon)."]}}